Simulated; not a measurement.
{"formula": "La2MnPt4Sn3", "space_group": "P-4m2", "property": "magnetic ground state among collinear orders", "method": {"name": "r²SCAN", "program": "dft", "known_error": "On metals of V to Ni other than oxides and halides in our tests, it told rightly whether a magnet has a net moment or is an antiferromagnet in 82 of 96, made strong magnets' net moments 14% too large on average, and gave moments to 13 of 22 that have no magnetic order. Its competing phases and elements may have used any of our builds. Put on one zero, their energies agreed within 0.13 meV per atom in nine of ten, but about one magnetic run in fifty ended in another state."}, "notes": ["The moments are spins alone, and a site's is that within a sphere whose radius is about 0.4 of its atom's shortest bond.", "The values with spin–orbit coupling rest on a further run, with no atom moved and the spins started along c. All the others leave it out.", "Plain r²SCAN's moments in the antiferromagnetic metals that we tested were about right where the measured ones are large, but 1 to 2 μB too high where those are about 2 μB or less. Plain r²SCAN also gives moments, small or large, to many metals that have no magnetic order."], "caution": "Some of these results are doubtful; see the notes after them.", "structure": {"cell": {"a": 4.569, "c": 10.628}, "sites": [["La", "2g", 0, 0.5, 0.2532], ["Mn", "1a", 0, 0, 0], ["Pt", "1c", 0.5, 0.5, 0.5], ["Pt", "1d", 0, 0, 0.5], ["Pt", "2g", 0, 0.5, 0.8749], ["Sn", "1b", 0.5, 0.5, 0], ["Sn", "2g", 0, 0.5, 0.6298]], "relaxed_in": "r²SCAN", "starting_structure": "a calculated one from the Alexandria database"}, "values": {"magnetic_order": "antiferromagnetic", "kind_of_order_is_decided_in_this_method": true, "net_moment_μB_per_formula_unit": 0.0, "site_moments_μB": {"Mn": [4.11, -4.11]}, "with_spin_orbit": {"sizes_of_spin_moments_μB": {"Mn": 4.1}}, "without_it_on_the_same_k_points": {"sizes_of_spin_moments_μB": {"Mn": 4.11}}, "list_of_orders": [{"order": "the ground state's order (spins opposed in all of the Mn–Mn pairs at 4.56 Å and none at 10.69 Å)", "energy_meV_per_magnetic_atom": -86}, {"order": "spins opposed in all of the Mn–Mn pairs at 4.56 Å and all at 10.69 Å", "energy_meV_per_magnetic_atom": -71}, {"order": "spins opposed in half of the Mn–Mn pairs at 4.56 Å and all at 10.69 Å", "energy_meV_per_magnetic_atom": -49}, {"order": "spins opposed in half of the Mn–Mn pairs at 4.56 Å and none at 10.69 Å", "energy_meV_per_magnetic_atom": -42}, {"order": "parallel spins", "energy_meV_per_magnetic_atom": 0}]}, "ground_state": {"method": "r²SCAN", "program": "dft", "energy_above_hull_meV_per_atom": 59}, "notes_on_the_results": {"notes": ["By their coarse meshes of k-points, the list's energies can be several meV off.", "Spins are opposed in all of the Mn–Mn pairs at 4.57 Å and in none at 6.46 Å. The spins form alternating (110) layers, 3.2 Å apart.", "This is the lowest state found from six collinear starts. The list's distances and energies, per Mn, are from rougher runs with fewer k-points, on the structure relaxed from parallel spins. With the two compared states relaxed and with the full k-points, this state lies 88 meV per Mn below parallel spins. The list leaves out further states, from +6.2 up."]}}